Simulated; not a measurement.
{"formula": "Na3PuO4", "space_group": "Cmmm", "property": "altermagnetism and spin splitting", "method": {"name": "r²SCAN+U (U = 1 eV on Pu)", "program": "dft", "known_error": "Its classing of a given order agreed with a second analysis for all 137 antiferromagnets in our tests, so it is as sure as the calculated order and structure."}, "notes": ["The values leave out spin–orbit coupling.", "The remaining notes are on the crystal's structure and ground state.", "The moments on plutonium are the spins alone, without the orbital moment, which opposes the spin and is usually as large or larger. The real moments on plutonium, and their order, may be quite different, or they may vanish.", "r²SCAN+U can choose the wrong magnetic order, or give one to a crystal that really has none."], "caution": "The crystal's structure or ground state is in some doubt; see the notes after the results.", "structure": {"cell": {"a": 6.691, "b": 9.286, "c": 3.438}, "sites": [["Na", "2a", 0, 0, 0], ["Na", "4f", 0.25, 0.25, 0.5], ["Pu", "2b", 0.5, 0, 0], ["O", "4h", 0.2761, 0, 0.5], ["O", "4i", 0, 0.288, 0]], "relaxed_in": "r²SCAN+U (U = 1 eV on Pu)", "starting_structure": "a calculated one from the Alexandria database"}, "values": {"is_altermagnet": false, "largest_spin_moment_within_a_sphere_μB": 2.7}, "ground_state": {"method": "r²SCAN+U", "program": "dft", "energy_above_hull_meV_per_atom": 8, "magnetic_order": "antiferromagnetic"}, "notes_on_the_results": {"notes": ["In the calculated order, spins are opposed in all of the Pu–Pu pairs at 3.44 Å. The real crystal's pattern can be another.", "It isn't an altermagnet, since a translation takes one spin's atoms to the other's, which makes the two spins' bands the same at every k-point. None of the orders that were searched is one.", "The remaining notes are on the crystal's structure and ground state.", "The crystal lies 8 meV per atom above another structure of this formula, in space group Fmmm.", "An order of the f orbitals strains the crystal by up to 0.2%, which is averaged out in the structure that is given."]}}